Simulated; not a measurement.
{"formula": "HfZrGe4", "space_group": "Amm2", "property": "optical response and colour of a metal", "method": {"name": "r²SCAN", "program": "dft", "known_error": "In our tests on 21 metals, its reflectance near 633 nm missed the measured one by 4 percentage points in the median, but by 19 to 28 in copper, TiN and AuAl₂, and in an earlier test by 38 in VN."}, "notes": ["The spectrum is that of independent particles, without local fields or spin–orbit coupling. The free electrons' damping isn't calculated, but taken as 0.1 eV. The transitions between bands are smeared by 0.1 eV, and their lifetimes, which would smooth peaks and dips, are left out.", "A reflectance is a flat surface's at normal incidence, and the colour is that of its mirror reflection in daylight. They and ε are means over polarisations. The film is free-standing and has that mean ε, and the sunlight is AM1.5G. The sphere is far smaller than the wavelength, and a value for a range is a mean over photon energy.", "The lowest plasmon is taken as the first energy at which ε₁ rises through zero with an ε₂ under 2, or under 5 if that zero is sharp. The strongest peak of energy loss can lie far higher. Over 8 eV ε₁ often grazes zero, so the plasmon can be many eV wide, and another zero could have counted. Its energy hasn't been tested against measurement."], "values": {"unscreened_plasma_energy_of_free_electrons_eV": 3.66, "least_unscreened_plasma_energy_over_polarisations_eV": 2.26, "polarisation_of_plasmon_and_onset": "along a", "lowest_plasmon_eV": 18.14, "interband_onset_eV": null, "reflectance_percent": {"450 nm": 54, "550 nm": 56, "633 nm": 57, "650 nm": 57}, "permittivity_at_633_nm": {"ε1": 6.5, "ε2": 28}, "interband_ε2": {"0.5 eV": 45, "0.75 eV": 38, "1 eV": 34, "1.25 eV": 32, "1.5 eV": 30, "2 eV": 27, "3 eV": 21, "5 eV": 14}, "colour_CIELAB": {"L*": 80, "a*": 1, "b*": 2, "C*": 2}, "sunlight_absorbed_by_an_opaque_piece_percent": 42, "daylight_through_a_10_nm_film_percent": 17, "width_of_hyperbolic_range_eV": 0.0, "absorption_of_a_small_sphere_in_water_um2_per_um3": {"400 to 700 nm": 10, "700 to 1350 nm": 3.6}, "mean_interband_ε2_from_800_to_2500_nm": 35}, "structure": {"cell": {"a": 3.758, "b": 3.8, "c": 15.142}, "sites": [["Hf", "2a", 0, 0, 0], ["Zr", "2b", 0.5, 0, 0.2127], ["Ge", "2a", 0, 0, 0.3573], ["Ge", "2a", 0, 0, 0.6629], ["Ge", "2b", 0.5, 0, 0.5465], ["Ge", "2b", 0.5, 0, 0.8569]], "relaxed_in": "r²SCAN", "starting_structure": "a calculated one, made by putting other elements into a structure from the Materials Project or the Crystallography Open Database and relaxing it with the learned potential PET-OMat"}, "ground_state": {"method": "r²SCAN", "program": "dft", "energy_above_hull_meV_per_atom": 0, "magnetic_order": "none"}, "notes_on_the_results": {"notes": ["The free electrons' plasma energy is 3.66 eV (4.2 along a, 4.2 along b and 2.3 along c). The plasmon is given for light polarised along a, where the crystal conducts best. That polarisation's ε₁ first rises through zero at 0.75 eV, but with an ε₂ of 44 that is too damped to count as a plasmon. The lowest zero that is sharp, or has little loss, is the plasmon at 18.14 eV.", "For light polarised along a, the ε₂ of the transitions between bands is already over 1 at 0.3 eV, the lowest energy that is looked at, so no onset is given. A clear window, in which it stays under 1 just above the plasmon, is looked for only where the plasmon lies under 5 eV.", "At 633 nm, by axis, ε is 2.6 + 28i along a, −2.0 + 28i along b and 19 + 27i along c. Depending on the polarisation, it reflects 57% along a, 60% along b and 54% along c, a contrast of 6 points.", "The absorption of a small sphere of it in water has no strong, clear peak between 0.5 and 5 eV, but rises to 37 μm² per μm³ by 5 eV. The sphere's plasmon needs ε₁ near −3.5 and a small ε₂.", "From 2.96 eV to 4.10 eV, ε₁ is negative for one polarisation and positive for another, and that is the widest of several such stretches. But to count as hyperbolic it has to be larger in size than ε₂ in both, and no such range is 0.05 eV wide. Within that stretch it comes nearest at 3.45 eV, where ε is 3.2 + 20i along a, 0.36 + 15i along b and −3.4 + 21i along c."]}, "run_times": {"this_property": ["r²SCAN single point with independent-particle optics (6 atoms, 512 k-points, 43 empty bands): 29 min on 4 vCPUs (AMD EPYC)."]}}